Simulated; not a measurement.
{"formula": "Na2SrThS4", "space_group": "P2/m", "property": "relaxed structure and formation energy", "method": {"name": "r²SCAN+rVV10", "program": "our DFT code"}, "notes": ["A learned potential took the relaxation's first steps, and DFT finished it. No distortion of lower symmetry was looked for, except any that an order of spins or orbitals brings, so the crystal may be unstable against one.", "The values with spin–orbit coupling rest on a further run, with no atom moved. All the others leave it out. In our tests on ThN and ThTe, the coupling raised the formation energy by 0.01 eV per atom in our DFT code, but by 0.06 and 0.03 in VASP.", "The hull is built from a list of measured and predicted phases of these elements, in the same method. Most of those were relaxed by a learned potential and then loosely by DFT, which in a few left the potential's cell as it was.", "In our tests the cohesive energies of Th to Cm missed by up to 1 eV per atom.", "A label such as Na1 counts that element's sites, in the structure's order.", "The formation energy is relative to bcc Na, fcc Sr (ferromagnetic in r²SCAN+rVV10, unlike the real metal; the moments lower that metal by about 8 meV per Sr atom), fcc Th and orthorhombic S₈.", "Our list of phases has no other structure of this formula, so none was compared.", "Thorium has no stable isotope, so this crystal is radioactive.", "The gap in r²SCAN+rVV10 is typically 20 to 30% too narrow, by our tests."], "values": {"formation_energy_eV_per_atom": -2.029, "energy_above_hull_meV_per_atom": 26, "cohesive_energy_eV_per_atom": 4.89, "band_gap_eV": 2.71, "gap_is_direct": false, "least_direct_gap_eV": 2.76, "density_g_per_cm3": 4.13, "volume_Å3_per_atom": 24.85, "magnetic_order": "none", "formation_energy_with_spin_orbit_eV_per_atom": -2.029, "band_gap_with_spin_orbit_eV": 2.71, "least_direct_gap_with_spin_orbit_eV": 2.74, "dimensions_of_bonding": 3, "is_polar": false, "nearest_neighbours_Å": {"Th–S": 2.75, "Na–S": 2.87, "Sr–S": 2.94}, "neighbours": {"Na1": "6 S (4 at 3.02 and 2 at 3.07 Å) [NaS₆ octahedron]", "Na2": "6 S (2 at 2.87 and 4 at 2.91 Å) [NaS₆ octahedron, angles 87 to 93°]", "Sr": "6 S (4 at 2.94 and 2 at 2.95 Å) [SrS₆ octahedron, angles 84 to 96°]", "Th": "6 S (2 at 2.75 and 4 at 2.83 Å) [ThS₆ octahedron, angles 85 to 95°]", "S1": "1 Th at 2.75 Å, 3 Na (2 at 2.91 and 1 at 3.07 Å) and 2 Sr at 2.94 Å", "S2": "2 Th at 2.83 Å, 3 Na (1 at 2.87 and 2 at 3.02 Å) and 1 Sr at 2.95 Å"}, "lowest_mixture_of_other_formulas": [{"formula": "Na2ThS3", "space_group": "C2/m", "share_of_atoms": 0.75, "formation_energy_eV_per_atom": -1.911, "structure_is_by_analogy": true}, {"formula": "SrS", "space_group": "Fm-3m", "share_of_atoms": 0.25, "formation_energy_eV_per_atom": -2.489, "structure_is_from": "the Materials Project"}], "energy_above_that_mixture_meV_per_atom": 26}, "structure": {"cell": {"a": 6.973, "b": 4.183, "c": 7.245, "beta": 109.84}, "sites": [["Na", "1a", 0, 0, 0], ["Na", "1f", 0, 0.5, 0.5], ["Sr", "1e", 0.5, 0.5, 0], ["Th", "1g", 0.5, 0, 0.5], ["S", "2m", 0.2617, 0, 0.7349], ["S", "2n", 0.2628, 0.5, 0.2692]], "relaxed_in": "r²SCAN+rVV10", "before_relaxation": {"source": "a calculated one from the Alexandria database", "space_group": "P2/m", "cell": {"a": 7.086, "b": 4.216, "c": 7.299, "beta": 109.77}, "sites": [["Na", "1a", 0, 0, 0], ["Na", "1f", 0, 0.5, 0.5], ["Sr", "1e", 0.5, 0.5, 0], ["Th", "1g", 0.5, 0, 0.5], ["S", "2m", 0.2657, 0, 0.7349], ["S", "2n", 0.2678, 0.5, 0.272]]}}, "notes_on_the_results": {"notes": ["Through its 6 S, Na1 shares edges with 6 Na, 4 Sr and 2 Th, and corners with 6 Th. Through its 6 S, Na2 shares edges with 6 Na, 2 Sr and 4 Th, and corners with 6 Sr. Through its 6 S, Sr shares edges with 6 Na, 2 Sr and 4 Th, and corners with 6 Na. Through its 6 S, Th shares edges with 6 Na, 4 Sr and 2 Th, and corners with 6 Na.", "No moments survive from a start with parallel spins.", "The band gap is indirect, from a point near k = (0.28, 0.06, −0.36) to Γ. The least direct gap lies at Γ. Here k is in the reciprocal axes of the conventional cell."], "on_the_method": {"known_error": "On compounds with a large volume per atom in our tests, it missed measured formation enthalpies by 0.06 eV per atom and volumes by 1.7% on average. Its competing phases and elements may have used any of our builds. Put on one zero, their energies agreed within 0.13 meV per atom in nine of ten, but about one magnetic run in fifty ended in another state."}}, "run_times": {"relaxation_and_ground_state": ["The learned potential PET-MAD, first guess at the structure, which DFT may not use (8 atoms): 15 s on 4 vCPUs (AMD EPYC).", "Our DFT code, r²SCAN+rVV10 single point, 3 runs (8 atoms): from 6 s (32 k-points) to 17 s (200 k-points) on 4 vCPUs (Intel Xeon), summing to 37 s.", "Our DFT code, r²SCAN+rVV10 relaxation (8 atoms, 48 k-points, 6 steps): 16 s on 4 vCPUs (Intel Xeon).", "Our DFT code, r²SCAN+rVV10 single point with band energies (8 atoms, 48 k-points, bands at 115 k-points): 6 s on 16 vCPUs (Intel Xeon).", "Our DFT code, r²SCAN+rVV10 single point with band energies (8 atoms, 48 k-points, bands at 24 k-points): 13 s on 4 vCPUs (Intel Xeon).", "Our DFT code, r²SCAN+rVV10+SOC single point with band energies (8 atoms, 32 k-points, bands at 15 k-points): 10 s on 16 vCPUs (Intel Xeon).", "Together these used 9.7 vCPU-minutes."]}}